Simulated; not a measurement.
{"formula": "Ba2Zn2GeSi", "space_group": "P4mm", "property": "optical response and colour of a metal", "method": {"name": "r²SCAN", "program": "dft", "known_error": "In our tests on 21 metals, its reflectance near 633 nm missed the measured one by 4 percentage points in the median, but by 19 to 28 in copper, TiN and AuAl₂, and in an earlier test by 38 in VN."}, "notes": ["The spectrum is that of independent particles, without local fields or spin–orbit coupling. The free electrons' damping isn't calculated, but taken as 0.1 eV. The transitions between bands are smeared by 0.1 eV, and their lifetimes, which would smooth peaks and dips, are left out.", "A reflectance is a flat surface's at normal incidence, and the colour is that of its mirror reflection in daylight. They and ε are means over polarisations. The film is free-standing and has that mean ε, and the sunlight is AM1.5G. The sphere is far smaller than the wavelength, and a value for a range is a mean over photon energy. The dip is the lowest clear local minimum from 390 to 750 nm, and its place is only rough.", "The lowest plasmon is taken as the first energy at which ε₁ rises through zero with an ε₂ under 2, or under 5 if that zero is sharp. The strongest peak of energy loss can lie far higher. Over 8 eV ε₁ often grazes zero, so the plasmon can be many eV wide, and another zero could have counted. Its energy hasn't been tested against measurement."], "caution": "The crystal's structure or ground state is in some doubt; see the notes after the results.", "values": {"unscreened_plasma_energy_of_free_electrons_eV": 2.4, "least_unscreened_plasma_energy_over_polarisations_eV": 0.62, "polarisation_of_plasmon_and_onset": "across c", "lowest_plasmon_eV": 11.31, "interband_onset_eV": null, "reflectance_percent": {"450 nm": 50, "550 nm": 52, "633 nm": 52, "650 nm": 51}, "permittivity_at_633_nm": {"ε1": 16, "ε2": 24}, "dip_in_reflectance": {"wavelength_nm": 440, "reflectance_percent": 49}, "interband_ε2": {"0.5 eV": 14, "0.75 eV": 10, "1 eV": 7.9, "1.25 eV": 8.4, "1.5 eV": 11, "2 eV": 24, "3 eV": 17, "5 eV": 5.5}, "colour_CIELAB": {"L*": 78, "a*": -3, "b*": 2, "C*": 3}, "sunlight_absorbed_by_an_opaque_piece_percent": 53, "daylight_through_a_10_nm_film_percent": 18, "width_of_hyperbolic_range_eV": 0.14, "absorption_of_a_small_sphere_in_water_um2_per_um3": {"400 to 700 nm": 11, "700 to 1350 nm": 3.7}, "mean_interband_ε2_from_800_to_2500_nm": 9.8}, "structure": {"cell": {"a": 4.509, "c": 7.698}, "sites": [["Ba", "1a", 0, 0, 0], ["Ba", "1b", 0.5, 0.5, 0.3683], ["Zn", "2c", 0.5, 0, 0.6863], ["Ge", "1a", 0, 0, 0.4947], ["Si", "1b", 0.5, 0.5, 0.8653]], "relaxed_in": "r²SCAN", "starting_structure": "a calculated one from the Open Quantum Materials Database"}, "ground_state": {"method": "r²SCAN", "program": "dft", "energy_above_hull_meV_per_atom": 55, "magnetic_order": "none"}, "notes_on_the_results": {"notes": ["The free electrons' plasma energy is 2.40 eV (2.9 across c and 0.6 along c). The plasmon is given for light polarised across c, where the crystal conducts best. That polarisation's ε₁ first rises through zero at 0.85 eV, but with an ε₂ of 14 that is too damped to count as a plasmon. The lowest zero that is sharp, or has little loss, is the plasmon at 11.31 eV.", "Up to 8 eV, the mean ε₂ of the transitions between bands has a local peak of 24 at 2.3 eV. For light polarised across c, the ε₂ of the transitions between bands is already over 1 at 0.3 eV, the lowest energy that is looked at, so no onset is given. A clear window, in which it stays under 1 just above the plasmon, is looked for only where the plasmon lies under 5 eV.", "The absorption of a small sphere of it in water has no strong, clear peak between 0.5 and 5 eV, but rises to 97 μm² per μm³ by 5 eV. The sphere's plasmon needs ε₁ near −3.5 and a small ε₂.", "From 0.3 eV, the lowest energy that is looked at, to 0.44 eV the crystal is hyperbolic: ε₁ is negative for one polarisation and positive for another, and in both larger in size than ε₂. The loss matters least at 0.36 eV, where ε is −58 + 47i across c and 14 + 2.8i along c. Its upper end is set by the negative ε₁, and just beyond it ε is −31 + 31i across c.", "The remaining notes are on the crystal's structure and ground state.", "Another structure of this formula, one from OQMD in space group P-6m2, lies 54 meV per atom below the crystal."]}, "run_times": {"this_property": ["r²SCAN single point with independent-particle optics (6 atoms, 384 k-points, 192-point k-mesh for the optics, 86 bands, k·p interpolation between the k-points): 36 s on 4 vCPUs (AMD EPYC)."]}}